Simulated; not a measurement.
{"formula": "LaZnPO", "space_group": "P4/nmm", "property": "point defect", "of": {"defect": "O vacancy"}, "method": {"name": "DD-RSH-CAM supercell at one k-point, with the atoms held where r²SCAN left them after a search in PBEsol, and corrected for its size", "program": "VASP 6.6.1, with our DFT code for the band gap and the permittivities, and pydefect 0.10.1 for the correction", "known_error": "Seven anion vacancies' levels were 0.2 eV from measured ones on average."}, "notes": ["Charges from +2 to 0 were calculated, in a supercell of 64 atoms whose images lie 11.4 Å apart. There, at one mean-value k-point, away from Γ, VASP relaxed five defect structures with PBEsol, and then, with r²SCAN, the best at each charge that the defect held. A relaxation stops, often at its first step in the second functional, once it is predicted to gain under 4 meV more in the first or 8 meV in the second, and that gain is counted. One that runs out of steps may have up to 50 meV left. The size correction (after Kumagai and Oba) uses a static permittivity of 19 to 26 by axis.", "In our tests on nine oxides of Zn, Cd or main-group metals, DD-RSH-CAM's gap was always wider than the measured one, by 0.7 eV on average. So this gap may be too wide, and levels may lie nearer one edge or both than is given."], "caution": "Some of these results are doubtful; see the notes after them.", "structure": {"origin_choice": 2, "cell": {"a": 4.028, "c": 8.94}, "sites": [["La", "2c", 0.25, 0.25, 0.3608], ["Zn", "2a", 0.75, 0.25, 0], ["P", "2c", 0.25, 0.25, 0.8388], ["O", "2b", 0.75, 0.25, 0.5]], "relaxed_in": "r²SCAN", "starting_structure": "a calculated one from the Materials Project"}, "values": {"host_band_gap_eV": 1.74, "stable_charges": [2, 1, 0], "further_charges_may_be_stable": true, "transition_levels": [{"charges": "+2/+1", "above_valence_band_eV": 0.92, "below_conduction_band_eV": 0.82}, {"charges": "+1/0", "above_valence_band_eV": null, "below_conduction_band_eV": null}]}, "ground_state": {"method": "r²SCAN", "program": "our DFT code", "energy_above_hull_meV_per_atom": 0, "magnetic_order": "none"}, "notes_on_the_results": {"notes": ["VASP then ran DD-RSH-CAM on three of the defect's structures and on the perfect cell, with the atoms held. Those are the states that were stable in r²SCAN or might become so, and the hybrid hasn't tested any other charge. The valence-band top is the perfect cell's highest level, moved by r²SCAN's step from its k-point to the true top, and the gap of 1.7 eV is DD-RSH-CAM's by our DFT code. DD-RSH-CAM's share of exact exchange falls from 100% at short range to 12% at long range, which is the inverse of the crystal's electronic permittivity, and is half way between at 0.4 Å.", "As the Fermi level rises through the gap, the defect's charge goes from +2 to +1, then 0. (+2/+1) lies 0.92 eV above the valence-band top and 0.82 eV below the conduction-band bottom. (+1/0) isn't settled: at a charge of 0, a further electron may well be held like the one before it, but this method can't show by how much. It isn't known whether the defect can turn negative.", "Counting from the valence-band top, the study from r²SCAN's energies, in HSE06's gap of 1.4 eV, has (+2/+1) at 0.90 eV; (+1/0) not settled. That puts (+2/+1) 0.53 eV below HSE06's conduction-band bottom.", "At a charge of +2, its 4 nearest La (at first 2.37 Å away) move about 0.25 Å outwards, and its 4 nearest O (at first 2.85 Å away) move about 0.15 Å inwards. At a charge of +1, with one unpaired electron and 85% of the atoms' spin on four La, its 4 nearest La (at first 2.37 Å away) move about 0.1 Å outwards, and its 4 nearest O (at first 2.85 Å away) move about 0.1 Å inwards.", "Much of the conduction-band bottom lies on La, whose 4f levels r²SCAN misplaces, so the defect's levels are less sure than usual.", "These further numbers aren't settled. By DD-RSH-CAM's own states, at +2, +1 and 0, (+1/0) lies 0.19 eV inside the conduction band. The energy of so spread an electron depends on the cell. At its one k-point, the perfect crystal's lowest empty level lies 0.44 eV above the conduction-band bottom, and the electron gains up to 0.21 eV by exchange with itself.", "The remaining notes are on the crystal's structure and ground state.", "At its size, the gap in r²SCAN is typically 20 to 40% too narrow, by our tests, and can be under half the real one."]}, "run_times": {"this_property": ["Our DFT code, r²SCAN DFPT permittivity and Born charges with their ground state (8 atoms, 144 k-points, 486-point k-mesh for the density and further k-points of its own for the field's response): 32 s on 16 vCPUs (AMD EPYC).", "Our DFT code, RPA@r²SCAN dielectric matrix at one q-point with its ground state (8 atoms, 4 k-points, 1,302 empty bands, 150 eV screening cutoff): 11 s on 16 vCPUs (AMD EPYC).", "Our DFT code, DD-RSH-CAM single point (8 atoms, 147 k-points): 37 s on 16 vCPUs (AMD EPYC).", "Our DFT code, DD-RSH-CAM's screened stand-in single point with band energies (8 atoms, 147 k-points, bands at 2 k-points): 62 s on 16 vCPUs (AMD EPYC).", "Our DFT code, r²SCAN single point (8 atoms, 64 k-points): 7 s on 4 vCPUs (AMD EPYC).", "Our DFT code, HSE06 single point with band energies (8 atoms, 147 k-points, bands at 2 k-points): 52 s on 16 vCPUs (AMD EPYC).", "Our DFT code, r²SCAN single point with band energies (8 atoms, 128 k-points, bands at 4 k-points): 7 s on 4 vCPUs (AMD EPYC).", "Our DFT code, r²SCAN DFPT Γ-point phonons, permittivity and Born charges with their ground state (8 atoms, 144 k-points, 486-point k-mesh for the density and further k-points of its own for the field's response): 33 s on 16 vCPUs (AMD EPYC).", "pydefect, finite-size charge corrections, 7 runs: 2 to 3 s each on 4 vCPUs (AMD EPYC), summing to 15 s.", "Its runs, timed or not, include those on the perfect crystal, and the semilocal search for the defect's structures."]}}